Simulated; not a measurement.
{"formula": "NbFe2B2", "space_group": "I4/mmm", "property": "orbital make-up of the electronic states", "method": {"name": "r²SCAN, with Löwdin's projections of the states", "program": "our DFT code", "known_error": "In our tests on 61 crystals, our DFT code and VASP agreed within 0.05 eV on a centre and 1 point on a share nine times in ten, but another choice of orbitals often changes a share by 10 to 60% of itself, and typically moves a centre by 0.1 eV, or by 0.3 for an early metal's d and 0.7 for a metal's p."}, "notes": ["Our DFT code projects the states on free atoms' orbitals, made orthogonal by Löwdin's method, and our own script averages over energy, so counts and shares are approximate.", "A shell's centre is the mean energy of the middle 80% of its filled states, over all its element's atoms, and its marks are the means around their 10% and 90% points. Its count includes its share of the bonds, so a formally empty shell has one too.", "Energies are from the Fermi level, and states are counted down to −12 eV, or −17 for Nb 4d and B 2p. A shell may have gaps between its marks, so its centre is a mean and needn't be a level. Weight in a distant band can pull a mark far out, and the centre too.", "Densities of states are of both spins, and are converged to about 5%, except beside narrow peaks and in dips. Those at the Fermi level are averaged over about 0.1 eV, so beside a steep edge they take in its tail.", "The rest of the states lies in shells that aren't named, such as most elements' outer s, or in no orbital, as between the atoms. Most metals' empty p shells aren't projected on, so their neighbours' counts and shares take in part of that weight.", "The remaining notes are on the crystal's structure and ground state.", "r²SCAN puts the magnetic metals Cr, Fe and Co too low in energy beside many of their compounds, so one that has been made can seem unstable, most of all where that element is among its competing phases.", "r²SCAN can give a metal moments that are too large, or that the real one lacks, and can choose the wrong order."], "values": {"filled_shells": {"Nb 4d": {"electrons_per_atom": 4.1, "centre_eV": -3.5, "lower_mark_eV": -7.9, "upper_mark_eV": -0.8}, "Fe 3d": {"electrons_per_atom": 6.7, "centre_eV": -3.17, "lower_mark_eV": -5.5, "upper_mark_eV": -1.2}, "B 2p": {"electrons_per_atom": 2.7, "centre_eV": -4.49, "lower_mark_eV": -7.8, "upper_mark_eV": -1.6}}, "states_at_the_fermi_level_per_eV_per_atom": 0.39, "mean_states_per_eV_per_atom_in_ranges_from_the_fermi_level": {"−1.5 to 0 eV": 0.41, "−0.3 to 0 eV": 0.36, "0 to 0.3 eV": 0.51, "0 to 1.5 eV": 0.69}, "shares_at_the_fermi_level_percent": {"Fe 3d": 56, "Nb 4d": 27, "B 2p": 13, "the rest": 4}, "states_at_the_fermi_level_per_eV_per_atom_of_its_element": {"Nb 4d": 0.54, "Fe 3d": 0.55, "B 2p": 0.12}}, "structure": {"cell": {"a": 3.304, "c": 9.209}, "sites": [["Nb", "2a", 0, 0, 0], ["Fe", "4d", 0, 0.5, 0.25], ["B", "4e", 0, 0, 0.4051]], "relaxed_in": "r²SCAN", "starting_structure": "a calculated one from the Open Quantum Materials Database"}, "ground_state": {"method": "r²SCAN", "program": "our DFT code", "energy_above_hull_meV_per_atom": 45, "magnetic_order": "antiferromagnetic"}, "notes_on_the_results": {"notes": ["Within 1.5 eV of the Fermi level the density of states, per eV and atom and averaged over about 0.1 eV, is highest (1.02) at +1.25 eV. Within 1.5 eV of the Fermi level it is lowest (0.33) at −0.35 eV."]}, "run_times": {"this_property": ["Our DFT code, r²SCAN single point with density of states (20 atoms, 363 k-points, 1,600-point k-mesh for the density of states, spin-polarised): 79 s on 16 vCPUs (AMD EPYC)."]}}